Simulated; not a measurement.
{"formula": "Al5C3N", "space_group": "P6_3/mmc", "property": "doping limits", "method": {"name": "r²SCAN supercells of the charged native defects, at one k-point, corrected for their size, and set against HSE06's band edges", "program": "VASP 6.6.1, with our DFT code for the band edges and the permittivity, and pydefect 0.10.1 for the correction", "known_error": "Where two crystals' limits differed by 0.75 eV or more, the one with the lower value had reached the higher measured carrier density in 26 of 26 p-type pairs, mostly against three oxides, and 36 of 47 n-type ones, and in wide gaps the limits can be too hopeful by 0.7 eV or more."}, "notes": ["The limits are from vacancies of Al, C and N; interstitial Al, C and N; the antisites N on C, N on Al, C on Al, Al on N, C on N and Al on C. Net charges are in brackets, with any spin. With its electrons paired, each is taken at its usual charges, or, if it has none, at growing charges of both signs, up to one that is too great for it, and beyond 4 only as far as its ions' full charges lead. Unpaired electrons are tried where one of those states has a level for them. A listed state needn't be the defect's stable one anywhere in the gap, and at a high charge may include carriers that the host traps beside it. The supercell has 126 atoms, and its images lie 8.8 Å apart. There, at one mean-value k-point, away from Γ, VASP relaxed 130 defect structures with PBEsol, and then, with r²SCAN, each defect's best at each charge that it held. A relaxation stops, often at its first step in the second functional, once it is predicted to gain under 4 meV more in the first or 8 meV in the second, and that gain is counted. One that runs out of steps may have up to 50 meV left. The size correction (after Kumagai and Oba) uses a static permittivity of 14 to 25 by axis.", "A limit is the Fermi level at which the first of these native defects costs nothing, and says nothing of whether a dopant dissolves or is shallow.", "The remaining notes are on the crystal's structure and ground state.", "A measured crystal that otherwise matches it is reported with a distortion to a lower symmetry, which the calculated one lacks.", "The gap in r²SCAN is typically 20 to 30% too narrow, by our tests."], "values": {"host_band_gap_eV": 2.32, "p_type_limit_above_valence_band_eV": 1.6, "n_type_limit_below_conduction_band_eV": 0.14, "growth_for_these_limits": "the best for each doping"}, "structure": {"cell": {"a": 3.328, "c": 20.806}, "sites": [["Al", "2c", "1/3", "2/3", 0.25], ["Al", "4e", 0, 0, 0.1541], ["Al", "4f", "1/3", "2/3", 0.0479], ["C", "2a", 0, 0, 0], ["C", "4f", "1/3", "2/3", 0.14], ["N", "2b", 0, 0, 0.25]], "relaxed_in": "r²SCAN", "starting_structure": "a measured one from the Crystallography Open Database"}, "ground_state": {"method": "r²SCAN", "program": "our DFT code", "energy_above_hull_meV_per_atom": 47, "magnetic_order": "none"}, "notes_on_the_results": {"notes": ["Aligned by the mean electrostatic potential, HSE06's valence-band top lies 0.53 eV below r²SCAN's, and its conduction-band bottom 0.05 eV below r²SCAN's, whose gap is 1.84 eV with the supercell's settings. The chemical potentials are bounded by the crystal's competing phases, calculated in our DFT code with r²SCAN at 0 K, and by N₂ at 1000 K and 1 bar, with free energies from CODATA and the NIST-JANAF tables. Any lower form of its own formula is ignored. These energies put the crystal 47 meV per atom above its competing phases of other formulas, so it is taken as level with them, which narrows the chemical potentials' range or fixes them.", "p-type limit: 1.60 eV, counted from the valence-band top into the gap. With the Fermi level there, N on C (+) costs nothing. This is with chemical potentials, counted from the elements at 0 K, of −0.39 eV for Al, 0.00 eV for C and −2.88 eV for N, in equilibrium with elemental C, solid Al₄C₃ from the Materials Project and solid AlN from the Materials Project.", "In that growth, with the Fermi level at the valence-band top, the formation energies, in the order in which the donors would pin it, are −1.60 eV for N on C (+), −0.82 eV for the C vacancy (2+), −0.80 eV for interstitial Al (3+), 0.04 eV for the N vacancy (+), 0.37 eV for interstitial C (4+), 1.18 eV for Al on N (4+), 0.68 eV for interstitial Al (2+, spin 1/2), 1.12 eV for interstitial C (3+, spin 1/2), 2.10 eV for Al on N (3+, spin 1/2), 1.85 eV for interstitial C (2+), 1.25 eV for the C vacancy (+, spin 1/2), 1.65 eV for C on Al (+), 4.96 eV for interstitial N (3+), 3.41 eV for interstitial N (2+, spin 1/2), 3.43 eV for Al on N (2+), 4.35 eV for N on Al (2+), 4.75 eV for interstitial N (+) and 5.63 eV for N on Al (+, spin 1/2). Where a defect costs more at a greater charge, by these energies it never takes that charge with the Fermi level in the gap. N on C (+) has 4 Al at 1.86 to 1.93 Å, where C had 5 Al at 1.92 to 2.29 Å (of which 1 Al is now 2.73 Å away).", "n-type limit: 0.14 eV, counted from the conduction-band bottom into the gap. With the Fermi level there, C on N (−) costs nothing. By HSE06's edges that is too near the edge to tell whether n-type doping is hindered. This is with chemical potentials, counted from the elements at 0 K, of 0.00 eV for Al, −0.51 eV for C and −3.26 eV for N, in equilibrium with elemental Al, solid Al₄C₃ from the Materials Project and solid AlN from the Materials Project.", "In that growth, with the Fermi level at the conduction-band bottom, the formation energies, in the order in which the acceptors would pin it, are −0.14 eV for C on N (−), 0.42 eV for the Al vacancy (3−), 1.37 eV for the Al vacancy (2−, spin 1/2), 3.10 eV for the C vacancy (4−), 2.74 eV for the C vacancy (3−, spin 1/2), 4.45 eV for N on Al (4−), 2.50 eV for the C vacancy (2−), 2.52 eV for interstitial C (2−), 4.77 eV for interstitial N (3−), 5.11 eV for N on Al (3−, spin 1/2), 4.83 eV for interstitial N (2−, spin 1/2), 2.46 eV for the C vacancy (−, spin 1/2), 10.28 eV for interstitial C (4−), 5.61 eV for N on Al (2−), 9.36 eV for interstitial C (3−, spin 1/2), 3.15 eV for interstitial C (−, spin 1/2), 3.24 eV for interstitial N (−), 3.27 eV for Al on C (−) and 6.64 eV for N on Al (−, spin 1/2). Where a defect costs more at a greater charge, by these energies it never takes that charge with the Fermi level in the gap. C on N (−) has 5 Al at 1.92 to 1.98 Å, where N had 5 Al at 1.92 to 2.00 Å.", "The N vacancy (3+), the N vacancy (2+), the C vacancy (4+), the C vacancy (3+), N on Al (4+), N on Al (3+), Al on N (6+) and Al on N (5+) are left out, since each doesn't hold that charge here, and takes electrons from the valence band or from distant atoms. The N vacancy (3−), the N vacancy (−), the N vacancy (2−), N on Al (6−), N on Al (5−), Al on N (2−) and Al on N (−) are left out, since each doesn't hold that charge here, and gives electrons to the conduction band or to distant atoms. Whether a defect holds a charge was tested only in PBEsol or r²SCAN, so a state that is left out might be held with the Fermi level between r²SCAN's band edge and HSE06's.", "The remaining notes are on the crystal's structure and ground state.", "The crystal's relaxation began in space group P6_3mc with 18 atoms in the primitive cell, and ended within 0.03 Å of the higher symmetry of space group P6_3/mmc."]}, "run_times": {"this_property": ["Our DFT code, r²SCAN single point (18 atoms, 98 k-points): 6 s on 4 vCPUs (AMD EPYC).", "Our DFT code, HSE06 single point with band energies (18 atoms, 98 k-points, bands at 1 k-point): 44 s on 16 vCPUs (AMD EPYC).", "Our DFT code, r²SCAN single point with band energies (18 atoms, 162 k-points, bands at 4 k-points): 10 s on 4 vCPUs (AMD EPYC).", "Our DFT code, r²SCAN DFPT Γ-point phonons, permittivity and Born charges with their ground state (18 atoms, 128 k-points, further k-points of its own for the field's response): 25 s on 16 vCPUs (AMD EPYC).", "pydefect, finite-size charge corrections, 167 runs: 2 to 4 s each on 4 vCPUs, summing to 6.7 min.", "Its runs, timed or not, include those on the perfect crystal, and any on an element, but not those behind its hull of competing phases."]}}